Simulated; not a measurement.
{"film": "amorphous In–Ga–Zn oxide (In:Ga:Zn = 3:2:1)", "defect": "one added H", "method": "Plane-wave PAW DFT in VASP 6.6.1, with the potentials In_d, Ga_d_GW, Zn, O and H, at 450 eV, in a periodic amorphous cell of about 72 metal atoms, made self-consistent at the one k-point (¼, ¼, ¼). Each run begins with a rough one in PBEsol, which in a charged cell gives a BRMIX warning, as it starts from neutral atoms. Every run is a single point at a structure that r²SCAN relaxed in our DFT code, in a cell that a learned potential had quenched. A defect's structure is a minimum from a search about one site. It needn't be the lowest there, nor its charge the stable one. The cell has one defect for about 100 O, and a uniform background cancels any charge. Its O are matched to the perfect film's by the least movement, which also names any vacant site, and a distance from the defect is from the nearest of that site and its H. The O K edge is the absorption of X-rays by one O's 1s electron, in the dipole approximation, as the mean of three polarisations. The cell is made self-consistent, without spin, with a whole 1s electron or half of one taken from that O and from the cell, in the meta-GGA r²SCAN or LAK. With that density held, the empty levels are found at four special k-points. A line's energy is its level, plus the cost in total energy of the whole hole in the same functional, plus one constant for each method, which puts crystalline ZnO's highest peak at 537.6 eV, the median of seven published spectra, which span 1.1 eV. Lines are Gaussians, 1 eV wide at half height, and there are no vibrations or excitations of a second electron. Everything is for 528 to 548 eV. The edge is where the cross-section first reaches 0.25 Mb, the mean energy is weighted by it, and a peak is a maximum that stands out by 3% of the highest. An initial-state shift is the depth of r²SCAN's 1s level with no hole, less the mean in the perfect cell. For that, the levels of the half of the atoms that lie furthest from the defect are aligned with the perfect cell's. The O is the hydroxyl's, or at a vacancy the one within 4 Å whose level the vacancy changes most, up or down. It's compared with the O at the same site of the perfect film. A film's spectrum would be the mean over all its O. The initial-state shifts aren't corrected for the charged defect's periodic images or background. In, Ga and Zn count as bonded to O within 2.65, 2.35 and 2.5 Å, and to H within 2.45, 2.2 and 2.25, and H to O within 1.3.", "film's_making": "The film is modelled by 8 cubic, periodic and stoichiometric cells of 174 atoms, with no surface and no hydrogen of their own. A learned potential cooled each from a melt, at 10 K/ps from 1,900 to 700 K, at no pressure. r²SCAN relaxed the cells to zero pressure, though a cube keeps a shear stress of about 1 GPa, and aged them: it put a vacancy (neutral, and +2) or a proton at each O, or a hydride beside each metal atom, relaxed, undid that and relaxed again, and kept any form that was over 0.04 eV lower with no O–O or metal–metal bond. A wider search can still find lower ones. A sputtered or ALD film isn't made so, and its structure may differ.", "known_errors": "At three sites in r²SCAN with a whole hole, a 3×3×3 mesh in place of the four k-points changed the cross-section by 1% on average, and moved the edge and peaks by at most 0.1 eV, though a faint peak can come or go. No larger cell was tried, and no second code has repeated a spectrum.", "lab_check": "Six measured peaks of crystalline β-Ga₂O₃, In₂O₃ and Mg(OH)₂ were compared with our nearest ones. On the scale that we had fixed beforehand, from the highest peaks of ZnO and MgO, r²SCAN's with a whole hole were 1.0 eV off on average, or 30% of the peaks' spacing, which misses our bar of 15%. That matched different peaks of MgO, so after seeing the spectra we set the scale here on ZnO alone. On it the miss is 0.5 eV (15%) with a whole hole in either functional, which is no fresh test. Half a hole does as well on the oxides, but gives no separate first peak in the hydroxide. The heights weren't checked, and we found no measured spectrum of a film like these or of a defect.", "series": "O K edges: added H atoms in amorphous In–Ga–Zn oxide (In:Ga:Zn = 3:2:1)", "cell": {"name": "cell 3, site 141", "atoms_with_no_defect": "In36 Ga24 Zn12 O102", "side_Å": 12.99, "film's_density_g/cm³": 6.15}, "charge": "+1", "hydrogen_is": "a hydroxyl", "atoms_within_4_Å_of_the_defect_or_described_below,_by_their_numbers_in_this_cell,_xyz_in_Å": "H 174: 0.00 0.00 0.00; O 149: -0.14 0.84 0.50; O 146: 0.43 -1.07 -1.23; Ga 49: 2.15 -0.78 -0.58; O 141: -2.19 -0.52 -1.02; O 148: 2.05 -0.83 1.30; Ga 53: -0.90 -0.32 -2.38; Ga 58: -0.01 2.50 -0.65; In 16: -2.22 0.93 1.10; O 97: -0.58 1.50 -2.21; In 18: 1.24 1.47 2.12; In 26: -1.73 -2.36 0.08; O 136: 0.03 -2.80 1.15; O 152: 0.32 -0.11 3.20; Ga 57: 0.66 -1.82 2.59; O 160: -2.54 -1.15 1.65; O 96: -1.81 2.77 -0.03; O 122: 2.99 0.73 -1.26; O 140: 1.14 3.13 0.69; Zn 62: 0.82 -3.01 -1.70; O 92: 2.78 -2.40 -1.20", "O": "atom 149", "is": "a hydroxyl's O", "neighbours_(and_how_many_O_each_metal_has)": "Ga at 2.02 Å (5 O), In at 2.17 Å (6 O), In at 2.21 Å (6 O); H at 0.994 Å", "from_the_defect_Å": 0.99, "in_the_perfect_film": "Ga at 1.91 Å (5 O), In at 2.08 Å (5 O), In at 2.12 Å (6 O)", "moved_from_there_Å": 0.14, "initial-state_shift_in_r²SCAN_eV": 1.32, "of_which_the_change_from_the_perfect_film_eV": 1.41, "absorption_in_the_perfect_film": {"cross-section_in_Mb_at_every_0.5_eV_from_528_eV": {"r²SCAN, whole hole": "0.00 0.00 0.00 0.00 0.01 0.04 0.09 0.20 0.40 0.66 0.93 1.12 1.05 0.78 0.55 0.49 0.52 0.51 0.50 0.55 0.56 0.54 0.63 0.74 0.72 0.69 0.69 0.64 0.57 0.53 0.49 0.45 0.41 0.37 0.34 0.33 0.36 0.38 0.37 0.34 0.33", "r²SCAN, half a hole": "0.00 0.00 0.00 0.01 0.02 0.06 0.13 0.24 0.39 0.62 0.93 1.11 1.09 0.92 0.75 0.69 0.64 0.58 0.60 0.62 0.58 0.60 0.69 0.75 0.79 0.86 0.85 0.77 0.74 0.70 0.65 0.59 0.52 0.45 0.41 0.42 0.44 0.43 0.40 0.37 0.39", "LAK, whole hole": "0.00 0.00 0.00 0.00 0.01 0.04 0.10 0.21 0.41 0.65 0.93 1.11 1.02 0.73 0.51 0.47 0.49 0.47 0.47 0.52 0.54 0.52 0.60 0.71 0.69 0.66 0.67 0.63 0.55 0.51 0.48 0.46 0.42 0.38 0.34 0.32 0.36 0.38 0.36 0.33 0.33"}, "peaks_in_eV_(and_Mb)": {"r²SCAN, whole hole": "533.6 (1.13), 539.6 (0.74), 546.5 (0.38)", "r²SCAN, half a hole": "533.6 (1.12), 537.4 (0.62), 540.7 (0.87)", "LAK, whole hole": "533.6 (1.12), 539.6 (0.71), 546.5 (0.38)"}, "edge_eV": {"r²SCAN, whole hole": 531.65, "r²SCAN, half a hole": 531.53, "LAK, whole hole": 531.62}, "mean_energy_eV": {"r²SCAN, whole hole": 538.69, "r²SCAN, half a hole": 538.87, "LAK, whole hole": 538.7}}, "absorption_with_the_defect": {"cross-section_in_Mb_at_every_0.5_eV_from_528_eV": {"r²SCAN, whole hole": "0.00 0.00 0.00 0.00 0.00 0.00 0.00 0.00 0.00 0.02 0.05 0.15 0.34 0.58 0.80 0.96 0.89 0.81 0.86 0.92 0.95 0.88 0.83 0.92 0.97 0.87 0.83 0.81 0.77 0.79 0.76 0.63 0.51 0.45 0.39 0.36 0.36 0.37 0.38 0.37 0.39", "r²SCAN, half a hole": "0.00 0.00 0.00 0.00 0.00 0.00 0.00 0.00 0.01 0.04 0.09 0.19 0.33 0.52 0.76 0.90 0.80 0.63 0.62 0.75 0.81 0.78 0.76 0.83 0.95 1.03 1.06 1.02 1.05 1.14 1.07 0.92 0.81 0.69 0.58 0.50 0.48 0.47 0.45 0.47 0.46", "LAK, whole hole": "0.00 0.00 0.00 0.00 0.00 0.00 0.00 0.00 0.00 0.01 0.04 0.12 0.30 0.53 0.76 0.95 0.92 0.85 0.89 0.91 0.93 0.86 0.80 0.88 0.95 0.83 0.77 0.77 0.73 0.75 0.75 0.66 0.53 0.45 0.41 0.38 0.37 0.37 0.38 0.36 0.38"}, "peaks_in_eV_(and_Mb)": {"r²SCAN, whole hole": "535.6 (0.97), 537.9 (0.95), 539.9 (0.97)", "r²SCAN, half a hole": "535.5 (0.90), 538.0 (0.81), 540.9 (1.06), 542.6 (1.14)", "LAK, whole hole": "535.6 (0.97), 537.9 (0.93), 539.9 (0.95), 542.8 (0.76)"}, "edge_eV": {"r²SCAN, whole hole": 533.79, "r²SCAN, half a hole": 533.73, "LAK, whole hole": 533.89}, "mean_energy_eV": {"r²SCAN, whole hole": 539.97, "r²SCAN, half a hole": 540.6, "LAK, whole hole": 540.01}}, "change_from_the_perfect_film_eV": {"edge": {"r²SCAN, whole hole": 2.15, "r²SCAN, half a hole": 2.2, "LAK, whole hole": 2.27}, "mean energy": {"r²SCAN, whole hole": 1.28, "r²SCAN, half a hole": 1.73, "LAK, whole hole": 1.31}}, "run_times": ["r²SCAN ground state, with core levels and field gradients, in VASP, 2 runs (174 to 175 atoms): 607 to 928 s each on 16 vCPUs (AMD EPYC).", "r²SCAN single point with a core hole, and its absorption at that density, in VASP, 2 runs (174 to 175 atoms): 1,763 to 1,852 s each on 16 vCPUs (AMD EPYC).", "r²SCAN single point with half a core hole, and its absorption at that density, in VASP, 2 runs (174 to 175 atoms): 2,040 to 2,339 s each on 16 vCPUs (AMD EPYC, Intel Xeon).", "LAK single point with a core hole, and its absorption at that density, in VASP, 2 runs (174 to 175 atoms): 2,234 to 2,857 s each on 16 vCPUs (AMD EPYC, Intel Xeon).", "LAK ground state, with core levels and field gradients, in VASP, 2 runs (174 to 175 atoms): 746 to 927 s each on 16 vCPUs (AMD EPYC, Intel Xeon)."]}